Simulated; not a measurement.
{"formula": "Ba3SnP3", "space_group": "P2_1/c", "property": "refractive index and optical absorption", "method": {"name": "r²SCAN+rVV10 by independent particles, moved to HSE06's gap, without excitons, local fields, phonons or spin–orbit coupling", "program": "dft", "known_error": "In our tests on 54 crystals with direct gaps over 1.2 eV, it missed the refractive index measured below the gap by 3% on average, while Abbe numbers were about a quarter too high, and absorption near the edge was often only half the measured."}, "notes": ["The onsets share the error of HSE06's gap. In our tests on 150 semiconductors to which it gave 1 to 4 eV, HSE06 missed the measured gap by 0.3 eV on average, and was up to about 1 eV too narrow in ionic ones.", "Coordinates of k are in the reciprocal axes of the conventional cell."], "caution": "The crystal's structure or ground state is in some doubt; see the notes after the results.", "structure": {"cell": {"a": 8.819, "b": 12.697, "c": 8.625, "beta": 114.23}, "sites": [["Ba", "4e", 0.0001, 0.1648, 0.0088], ["Ba", "4e", 0.2321, 0.5696, 0.2016], ["Ba", "4e", 0.4396, 0.2053, 0.821], ["Sn", "4e", 0.3354, 0.5062, 0.8616], ["P", "4e", 0.1664, 0.1322, 0.433], ["P", "4e", 0.2574, 0.6972, 0.8749], ["P", "4e", 0.3407, 0.0314, 0.0806]], "relaxed_in": "r²SCAN+rVV10", "starting_structure": "a calculated one from the Materials Project"}, "values": {"refractive_index_at_long_wavelengths": 3.04, "electronic_permittivity": 9.24, "refractive_index_at_589_nm": 3.37, "refractive_index_at_589_nm_by_polarisation": {"at 37° from a": 2.58, "along b": 3.58, "at 13° from c": 3.87}, "birefringence_at_long_wavelengths": 0.037, "birefringence_at_589_nm": 1.294, "abbe_number": null, "onset_of_direct_absorption_at_1_per_μm_eV": 1.42, "onset_above_band_gap_eV": 0.04, "onset_of_direct_absorption_at_10_per_μm_eV": 1.83, "direct_absorption_at_589_nm_per_μm": 14, "efficiency_of_an_ideal_solar_cell_0.5_μm_thick_by_direct_absorption_percent": 31.8}, "ground_state": {"method": "r²SCAN+rVV10", "program": "dft", "energy_above_hull_meV_per_atom": 0, "magnetic_order": "none"}, "notes_on_the_results": {"notes": ["Every transition is moved up by 0.35 eV, which makes the least direct gap 1.39 eV, as in HSE06. That is also its band gap, to within 0.02 eV.", "The transition across r²SCAN+rVV10's least direct gap, at a point near k = (0.07, 0, −0.23), is weak: its Kane energy 2|p|²/m is 0.63 eV, as a mean over polarisations. The first transition at that point whose mean Kane energy is 1 eV or more lies 1.10 eV higher.", "Some polarisation reaches 1 per μm at 1.39 eV, and at 1.73 eV all of them do, a spread of 0.34 eV. The first polarisation lies at 36° from a and the last at 13° from c, 88° apart.", "Up to 8 eV, the mean ε₂, smoothed, has peaks of 10 at 3.2 eV and 11 at 5.0 eV.", "Light of 589 nm lies above the direct gap, so the index there is the real part of a complex one, which we haven't tested and which can change fast with the wavelength. The mean index doesn't rise from 656 nm to 486, where it is 3.68 and 3.62, so it has no Abbe number.", "Sunlight (AM1.5G) offers 33.8 mA/cm² above the band gap of 1.37 eV, of which a film 500 nm thick on a mirror, with no reflection at its front, absorbs 32.0. With only the radiative loss of a perfect absorber with that gap, a film's efficiency would be 31.8%.", "The remaining notes are on the crystal's structure and ground state.", "At its size, the gap in r²SCAN+rVV10 is typically 20 to 40% too narrow, by our tests, and can be under half the real one."]}, "run_times": {"this_property": ["HSE06 single point with band energies (28 atoms, 10 k-points, bands at 6 k-points): 41 s on 32 vCPUs (AMD EPYC).", "r²SCAN+rVV10 single point with independent-particle optics, 2 runs (28 atoms, 24 k-points): 42 s (1 k-point for the optics, 105 empty bands) and 35 min (212 empty bands) on 16 vCPUs (AMD EPYC).", "Together these used 9.8 vCPU-hours."]}}